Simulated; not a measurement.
{"formula": "CaIrCuGe2", "space_group": "I-4m2", "property": "plasma frequency and Fermi velocity", "method": {"name": "r²SCAN", "program": "The DFT code and BoltzTraP2 26.3.1", "known_error": "In our tests on 28 metals, its plasma frequencies missed the measured ones by 13% in the median and were mostly too high, most of all in the magnets Fe and FeSn, at 1.7 and 2.6 times the measured."}, "notes": ["BoltzTraP2 interpolated the bands from 210 irreducible k-points. The sums over the Fermi surface are at 300 K, without spin–orbit coupling. The plasma frequency is Drude's, unscreened. All electrons are taken to have one mean free path λ, which isn't calculated. Correlations that make electrons heavier are left out."], "structure": {"cell": {"a": 4.136, "c": 10.357}, "sites": [["Ca", "2a", 0, 0, 0], ["Ir", "2c", 0, 0.5, 0.25], ["Cu", "2d", 0, 0.5, 0.75], ["Ge", "4e", 0, 0, 0.3761]], "relaxed_in": "r²SCAN", "starting_structure": "a calculated one from the Alexandria database"}, "values": {"plasma_frequency_eV": 4.97, "rms_fermi_velocity_1e5_m_per_s": 6.52, "resistivity_times_mean_free_path_1e-16_ohm_m2": 13.5, "lowest_plasma_frequency_eV": 4.87, "highest_plasma_frequency_eV": 5.01, "resistivity_times_mean_free_path_along_best_axis_1e-16_ohm_m2": 12.9, "resistivity_times_mean_free_path_along_worst_axis_1e-16_ohm_m2": 14.9}, "ground_state": {"method": "r²SCAN", "program": "dft", "energy_above_hull_meV_per_atom": 76, "magnetic_order": "none"}, "notes_on_the_results": {"notes": ["The plasma frequency is 5.01 eV in the ab plane and 4.87 along c, with a root mean square of 4.97.", "The resistivity times λ is 12.9 × 10⁻¹⁶ Ω m² in the ab plane and 14.9 along c, with a harmonic mean of 13.5."]}, "run_times": {"this_property": ["r²SCAN single point with band energies, 3 runs (5 atoms, 512 k-points): from 10 s (bands at 89 k-points) to 17 s (bands at 320 k-points) on 4 vCPUs (AMD EPYC), summing to 41 s.", "BoltzTraP2, band interpolation and Boltzmann transport, 2 runs (5 atoms, 4 bands): 9 s (89 irreducible k-points) and 11 s (210 irreducible k-points) on 4 vCPUs (AMD EPYC).", "Together these used 4.1 vCPU-minutes."]}}